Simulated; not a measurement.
{"formula": "Pb6B10O21", "space_group": "P-1", "property": "point defect", "of": {"defect": "Pb vacancy", "site": ["Pb", "2i", 0.3438, 0.1433, 0.6986]}, "method": {"name": "HSE06 supercell at one k-point, with the atoms held where r²SCAN left them after a search in PBEsol, and corrected for its size", "program": "VASP 6.6.1, with our DFT code for the band gap and the permittivities, and pydefect 0.10.1 for the correction", "known_error": "This sort of defect wasn't checked systematically, but donors' levels deeper than 0.1 eV were 0.3 eV from measured ones on average, and anion vacancies' 0.5 eV; it binds localised holes less deeply than our study in r²SCAN, by up to 2 eV in the widest gaps."}, "notes": ["Only the nearest neighbours are listed, so longer bonds may be left out.", "In such a compound of Pb, HSE06's gap may be too wide as well as too narrow, and the levels' depths err with it.", "The remaining notes are on the crystal's structure and ground state.", "The gap in r²SCAN is typically 20 to 30% too narrow, by our tests.", "With spin–orbit coupling a gap in r²SCAN is usually too narrow, so it needn't be nearer the real one than the gap without."], "caution": "Some of these results are doubtful; see the notes after them.", "structure": {"cell": {"a": 6.848, "b": 7.007, "c": 11.185, "alpha": 82.92, "beta": 78.3, "gamma": 61.16}, "sites": [["Pb", "2i", 0.0344, 0.7608, 0.5898], ["Pb", "2i", 0.241, 0.2638, 0.064], ["Pb", "2i", 0.3438, 0.1433, 0.6986], ["B", "2i", 0.1674, 0.5344, 0.2979], ["B", "2i", 0.2179, 0.869, 0.9451], ["B", "2i", 0.2768, 0.8255, 0.2415], ["B", "2i", 0.4444, 0.5672, 0.796], ["B", "2i", 0.4727, 0.3291, 0.4272], ["O", "1a", 0, 0, 0], ["O", "2i", 0.0312, 0.4816, 0.7112], ["O", "2i", 0.1135, 0.7674, 0.2938], ["O", "2i", 0.2328, 0.0375, 0.2379], ["O", "2i", 0.2455, 0.4286, 0.4179], ["O", "2i", 0.2604, 0.6828, 0.8919], ["O", "2i", 0.3519, 0.4227, 0.2002], ["O", "2i", 0.3717, 0.6641, 0.6739], ["O", "2i", 0.3737, 0.9359, 0.9455], ["O", "2i", 0.4475, 0.7778, 0.471], ["O", "2i", 0.4989, 0.6697, 0.2001]], "relaxed_in": "r²SCAN", "starting_structure": "a measured one from the Crystallography Open Database"}, "values": {"host_band_gap_eV": 4.36, "stable_charges": null, "transition_levels": [{"charges": "+1/-1", "above_valence_band_eV": null, "below_conduction_band_eV": null}, {"charges": "-1/-2", "above_valence_band_eV": null, "below_conduction_band_eV": null}]}, "ground_state": {"method": "r²SCAN", "program": "our DFT code", "energy_above_hull_meV_per_atom": 1, "magnetic_order": "none"}, "notes_on_the_results": {"notes": ["Charges from +2 to −2 were calculated, in a supercell of 111 atoms whose images lie 11.9 Å apart. There, at one mean-value k-point, away from Γ, VASP relaxed 38 defect structures with PBEsol, and then, with r²SCAN, the best at each charge that the defect held. A relaxation stops, often at its first step in the second functional, once it is predicted to gain under 4 meV more in the first or 8 meV in the second, and that gain is counted. One that runs out of steps may have up to 50 meV left. The size correction (after Kumagai and Oba) uses a static permittivity taken as 10.6 to 19.3 by axis. In our DFT code's perturbation theory with r²SCAN a polar vibration is too near zero in frequency to fix the permittivity, and that vibration is taken as real and very soft. Of three sites it is on the one that is lowest at a charge of −2, by 0.14 and 0.54 eV in PBEsol. Its other charges were started only there, and on another site its levels may differ.", "VASP then ran HSE06 on three of the defect's structures and on the perfect cell, with the atoms held. Those are the states that were stable in r²SCAN or might become so, and the hybrid hasn't tested any other charge. The valence-band top is the perfect cell's highest level, moved by r²SCAN's step from its k-point to the true top, and the gap of 4.4 eV is HSE06's by our DFT code. These values leave out spin–orbit coupling, which narrows the ground state's gap by 0.22 eV.", "As the Fermi level rises through the gap, the defect's charge seems to go from +1 to −1, then −2. (+1/−1) isn't settled: at a charge of −1, the study in r²SCAN, with self-interaction taken out, traps its hole, and the hybrid binds it less than that study does, and by under 0.6 eV if at all, on a structure from that study. The charge of +1 may not be stable at all, since the state at a charge of 0 may lie lower. (−1/−2) isn't settled: at a charge of −1, the study in r²SCAN, with self-interaction taken out, traps its hole, and the hybrid binds it less than that study does, and by under 0.6 eV if at all, on a structure from that study.", "Counting from the valence-band top, the study from r²SCAN's energies, in the same gap, has (0/−1) not settled; (−1/−2) at 1.37 eV. That study's energy at a charge of −1 isn't plain r²SCAN's, whose self-interaction tends to spread a carrier. The trapped hole's energy is taken from its orbital, as calculated in the same structure without that carrier.", "At a charge of −2, its 4 nearest O (at first 2.30 to 2.75 Å away) move by 0.1 to 0.3 Å outwards. At a charge of +1, with one unpaired electron and 74% of the atoms' spin on one O, one O atom nearby moves 1.8 Å, and then has 1 O at 1.35 Å.", "At a charge of +1, HSE06 leaves a force of 0.9 eV/Å, net of any in the perfect cell, on an atom, so that state might gain up to some tenths of an eV by relaxing. With self-interaction taken out, the study in r²SCAN traps a hole 1.37 eV from the valence-band top, at a charge of −1. Methods can differ by half an eV or more on such a carrier, even on one structure.", "At a charge of +2 at least one starting structure didn't settle, or rearranged the whole cell, and is left out. At a charge of 0 or above, the vacancy's holes can bond the anions around it in many ways. So further starting structures brought those anions together, or moved one towards the empty site. The most promising new structures, if any, were also relaxed in r²SCAN, and count where it finds them clearly lower. A still lower one isn't ruled out.", "These further numbers aren't settled. A state at a charge of −1 isn't counted, since a carrier is bound less than in r²SCAN with its self-interaction taken out. If it is counted, then by HSE06's own states, at +1, −1 and −2, (+1/−1) lies 0.50 eV above the valence-band top, and (−1/−2) lies 0.58 eV above the valence-band top."]}, "run_times": {"this_property": ["Our DFT code, r²SCAN single point (37 atoms, 24 k-points): 6 s on 16 vCPUs (AMD EPYC).", "Our DFT code, HSE06 single point with band energies (37 atoms, 18 k-points, bands at 3 k-points): 3.5 min on 16 vCPUs (AMD EPYC).", "Our DFT code, r²SCAN single point with band energies (37 atoms, 48 k-points, bands at 4 k-points): 16 s on 16 vCPUs (AMD EPYC).", "Our DFT code, r²SCAN DFPT Γ-point phonons, permittivity and Born charges with their ground state (37 atoms, 24 k-points, further k-points of its own for the field's response): 2.1 min on 16 vCPUs (Intel Xeon).", "pydefect, finite-size charge corrections, 45 runs: 2 to 8 s each on 4 vCPUs (AMD EPYC), summing to 2.4 min.", "Its runs, timed or not, include those on the perfect crystal, and the semilocal search for the defect's structures."]}}